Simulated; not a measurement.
{"formula": "Ba2TiGe2O8", "space_group": "P4bm", "property": "elastic stiffness", "method": {"name": "r²SCAN, from the stresses under strains of about 1% with the atoms relaxed, at 0 K", "program": "dft", "known_error": "In our tests of r²SCAN on semiconductors and insulators without moments, the bulk modulus was typically 6% from the measured one (167 crystals), and the shear modulus 4%, mostly too high (57)."}, "notes": ["The constants are the independent ones, in Voigt's notation, with x along a and y in the plane of a and b.", "The remaining notes are on the crystal's structure and ground state.", "A measured crystal that otherwise matches it is reported with a distortion to a lower symmetry, which the calculated one lacks.", "In a wide-gap oxide of Ti, V, Nb, Ta, Mo or W, the gap in r²SCAN is typically 0 to 15% below the measured edge of absorption, by our tests."], "structure": {"cell": {"a": 8.762, "c": 5.366}, "sites": [["Ba", "4c", 0.172, 0.672, 0], ["Ti", "2a", 0, 0, 0.4425], ["Ge", "4c", 0.3681, 0.8681, 0.4784], ["O", "2a", 0, 0, 0.7568], ["O", "2b", 0.5, 0, 0.3416], ["O", "4c", 0.3729, 0.8729, 0.7971], ["O", "8d", 0.0807, 0.1985, 0.3297]], "relaxed_in": "r²SCAN", "starting_structure": "a calculated one from the Materials Project"}, "values": {"bulk_modulus_GPa": null, "shear_modulus_GPa": null, "young_modulus_GPa": null, "poisson_ratio": null, "elastically_stable": null, "elastic_constants_GPa": {"C11": 155, "C12": 91.9, "C13": 43.5, "C33": 89.3, "C44": -0.4, "C66": 54.8}, "density_g_per_cm3": 4.8}, "measured": ["Measured: density 4.89 g/cm³ (fresnoite type, powder, X-ray)."], "ground_state": {"method": "r²SCAN", "program": "dft", "energy_above_hull_meV_per_atom": 9, "magnetic_order": "none"}, "notes_on_the_results": {"notes": ["No moduli are given, since the strain ε₄ costs too little to tell whether the crystal is mechanically stable."]}, "run_times": {"this_property": ["r²SCAN relaxation in a fixed cell for the elastic constants, 5 runs (26 atoms, 54 k-points): from 20 s (3 steps) to 62 s (6 steps) on 16 vCPUs (AMD EPYC), summing to 3.9 min."]}}